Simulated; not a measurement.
{"formula": "Ni4SbAs", "space_group": "Imma", "property": "plasma frequency and Fermi velocity", "method": {"name": "r²SCAN", "program": "The DFT code and BoltzTraP2 26.3.1", "known_error": "In our tests on 28 metals, its plasma frequencies missed the measured ones by 13% in the median and were mostly too high, most of all in the magnets Fe and FeSn, at 1.7 and 2.6 times the measured."}, "notes": ["BoltzTraP2 interpolated the bands from 1513 irreducible k-points. The sums over the Fermi surface are at 300 K, without spin–orbit coupling. The plasma frequency is Drude's, unscreened. All electrons are taken to have one mean free path λ, which isn't calculated. Correlations that make electrons heavier are left out."], "values": {"plasma_frequency_eV": 3.75, "rms_fermi_velocity_1e5_m_per_s": 3.45, "resistivity_times_mean_free_path_1e-16_ohm_m2": 12.9, "lowest_plasma_frequency_eV": 2.95, "highest_plasma_frequency_eV": 4.71, "resistivity_times_mean_free_path_along_best_axis_1e-16_ohm_m2": 8.3, "resistivity_times_mean_free_path_along_worst_axis_1e-16_ohm_m2": 18.3}, "structure": {"cell": {"a": 4.059, "b": 14.456, "c": 5.592}, "sites": [["Ni", "8h", 0, 0.0796, 0.3876], ["Ni", "8h", 0, 0.1529, 0.8908], ["Sb", "4e", 0, 0.25, 0.4968], ["As", "4a", 0, 0, 0]], "relaxed_in": "r²SCAN", "starting_structure": "a calculated one from the Alexandria database"}, "ground_state": {"method": "r²SCAN", "program": "dft", "energy_above_hull_meV_per_atom": 115, "magnetic_order": "none"}, "notes_on_the_results": {"notes": ["The plasma frequency is 4.71 eV along a, 3.36 along b and 2.95 along c, with a root mean square of 3.75. On their own k-mesh, these sums have 0.62 states per eV and atom at the Fermi level.", "The resistivity times λ is 8.30 × 10⁻¹⁶ Ω m² along a, 17.3 along b and 18.3 along c, with a harmonic mean of 12.9."]}, "run_times": {"this_property": ["r²SCAN single point with band energies, 8 runs (12 atoms, 320 k-points): from 14 s (bands at 93 k-points) to 60 s (bands at 757 k-points) on 16 vCPUs (Intel Xeon), summing to 4.9 min.", "BoltzTraP2, band interpolation and Boltzmann transport, 4 runs (12 atoms, 8 bands): from 4 s (221 irreducible k-points) to 14 s (1,513 irreducible k-points) on 4 vCPUs (AMD EPYC), summing to 29 s.", "Together these used 81 vCPU-minutes."]}}